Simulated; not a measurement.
{"formula": "KCu4Cl7", "space_group": "Pmn2_1", "property": "Bader charges", "method": {"name": "r²SCAN+U+rVV10 (U = 3 eV on Cu), with Bader's analysis of the density", "program": "our DFT code", "known_error": "In our tests on over 100 crystals, our DFT code's and VASP's mean charges of an element differed by 0.01 e in the median, and by about 0.3 e at most, in perchlorates, where our DFT code's match a calculation with all the electrons."}, "notes": ["Sites are numbered by element in the order of the structure's list, and are given only where an element's atoms differ by 0.05 e or more.", "A Bader charge is not an oxidation state: in a salt it's usually smaller, and in an alloy it also counts how the atoms share the space.", "Our own script averages the atoms' charges, and gives any maximum of the density on a bond between two like atoms of a non-metal or metalloid to those atoms.", "Electrons between the atoms, as in an electride, count as an atom's unless the density has a maximum there.", "The remaining notes are on the crystal's structure and ground state.", "r²SCAN+U+rVV10 can choose the wrong magnetic order, or give one to a crystal that really has none."], "caution": "The crystal's structure or ground state is in some doubt; see the notes after the results.", "structure": {"cell": {"a": 15.441, "b": 5.942, "c": 5.892}, "sites": [["K", "2a", 0, 0.1824, 0], ["Cu", "4b", 0.1221, 0.647, 0.395], ["Cu", "4b", 0.2521, 0.8206, 0.9329], ["Cl", "2a", 0, 0.8115, 0.5151], ["Cl", "4b", 0.1147, 0.2909, 0.514], ["Cl", "4b", 0.1165, 0.7188, 0.0129], ["Cl", "4b", 0.2529, 0.8008, 0.5251]], "relaxed_in": "r²SCAN+U+rVV10 (U = 3 eV on Cu)", "starting_structure": "a calculated one from the Alexandria database"}, "values": {"mean_charges_e": {"K": 0.9, "Cu": 0.81, "Cl": -0.59}, "charges_of_unlike_sites_e": {"Cl1": -0.56, "Cl2": -0.58, "Cl3": -0.61, "Cl4": -0.61}, "mean_basin_volumes_Å3": {"K": 23.4, "Cu": 13.1, "Cl": 27.8}}, "ground_state": {"method": "r²SCAN+U+rVV10", "program": "our DFT code", "energy_above_hull_meV_per_atom": 33, "magnetic_order": "ferromagnetic", "kind_of_order_is_decided_in_this_method": false}, "notes_on_the_results": {"notes": ["The remaining notes are on the crystal's structure and ground state.", "The crystal's relaxation moved far from the starting structure.", "The magnetic order is undecided, since the lowest states are too close to rank with confidence.", "The crystal comes out as a metal with its U, which suits insulators: a U favours moments, and an order of charges or orbitals that would open a gap can be missed."]}, "run_times": {"this_property": ["Our DFT code, r²SCAN+U+rVV10 single point with Bader charges (24 atoms, 196 k-points, spin-polarised): 3.9 min on 16 vCPUs (Intel Xeon)."]}}